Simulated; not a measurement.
{"material": "amorphous SiO₂/largely crystalline HfO₂ with an oxide layer of 50% Ca and 50% La", "family": "dipole layers between amorphous silica and largely crystalline hafnia", "design": {"dopant": "Ca", "codopant": "La", "share": 50}, "added_cations_1e14_per_cm2": {"Ca": 3.63, "La": 3.63}, "method": "Learned potentials made this structure. NEP89 quenched the two films, and PET-MAD relaxed them, and then, with every mass set to 25 u, melted the middle of the stack at 5000 K, held it at 3200 K for 4.5 ps, cooled it to 1400 K in 9 ps and then to 100 K, and relaxed it. r²SCAN at 500 eV (PAW, Γ point, dipole correction) then relaxed it for up to 12 steps, towards 0.12 eV/Å. Atoms tagged 0 stayed where the potentials put them, and those tagged 2 moved as one body. The undoped stacks' and crystalline oxides' values were calculated beforehand in the DFT code, with the same PAW files. A threshold shift is the vacuum step of a blank, which is the same stack with a layer of HfO₂, less this stack's.", "check_against_measurements": "This method missed its check: for six elements, differences between mean shifts were 0.32 V off, where 0.25 was allowed and predicting no change gives 0.44. That supports a large change's direction, and not its size. The other quantities are unchecked. No measured shift was compared for Ca.", "limits": "There is no silicon channel, gate metal or fixed charge, and the layer was put at the interface by hand. The potentials have no explicit long-range electrostatics. PET-MAD's energies favour large dipoles more than r²SCAN's do, so it probably exaggerates differences between layers. The slab's free faces can set its gap. The melt's height is fixed by an assumed volume for each oxide, which the added thickness mostly repeats.", "note": "This is one small glass. Its step scatters from glass to glass by 0.6 to 1.2 V, depending on the layer, so only the mean of many is a prediction. A state's shares are as the DFT code divides it among the atoms, and another division would give other shares.", "zero_of_the_shifts": "The blank only adds HfO₂ to HfO₂, which should shift nothing, yet its vacuum step lies 0.26 ± 0.05 V from that of the stack with no layer, for an unknown cause. So the zero of these shifts is unsure by about that much, and those from the blank were mostly more negative than the measured ones.", "threshold_shift_of_all_cells_V": {"mean": -0.722, "standard_error": 0.076, "cells": 127, "mean_from_the_stack_with_no_layer": -0.454}, "r2SCAN": {"vacuum_step_hafnia_less_silica_eV": -1.708, "slab_gap_eV": 3.796, "highest_filled_state_shares": {"O": 0.94, "Si": 0.04, "Hf": 0.0, "Ca": 0.01, "La": 0.0}, "lowest_empty_state_shares": {"O": 0.42, "Si": 0.0, "Hf": 0.58, "Ca": 0.0, "La": 0.0}, "threshold_shift_V": 0.207, "largest_force_left_eV_per_angstrom": 0.103, "dopants": {"Ca": {"effective_coordination_number": 4.95, "oxygen_bond_angstrom": 2.352, "share_of_its_oxygens_on_Si": 0.68, "share_of_its_oxygens_on_Hf": 0.32}, "La": {"effective_coordination_number": 5.34, "oxygen_bond_angstrom": 2.453, "share_of_its_oxygens_on_Si": 0.79, "share_of_its_oxygens_on_Hf": 0.37}}, "Si_O_Si_bridges": 37, "oxygens_on_one_Si": 22, "O_O_bonds": 0}, "structure_from_the_learned_potentials": {"cell_angstrom": [10.5, 10.5, 29.0], "elements": "O Si O O O O Si O O O Si O O O Si O O Si O Si O Si O O O Si O Si Si O Si Si O O O O Si O O O O O Si O O O O O Si Si Si Si O O O O O O O O Si O O Si Si Si O O Si O Si O O Hf O Hf Hf Hf Hf O Hf O Hf Hf O O Hf O Hf O Hf O Hf O O Hf O O O Hf O Hf O O O O O O O O O O Hf O O O O O O O O O O O Hf Hf Hf O Hf O O Hf O O O O Hf O Hf O Hf O O O Ca O O O Ca La O La O O O La Ca O O Ca La O", "tags": "010100001001101001000101011101000010001111011110110101011011111010010011112211221221121212112222111112212221122121222111122212211112121112222121111111111111111111", "positions_angstrom": [[2.121, 7.28, 5.193], [6.397, 8.414, 9.925], [10.264, 1.556, 7.928], [0.782, 5.091, 13.662], [2.691, 8.242, 7.682], [8.355, 8.876, 6.747], [4.831, 10.38, 6.077], [0.05, 10.174, 5.967], [7.047, 2.557, 13.029], [6.27, 8.581, 8.315], [0.687, 0.964, 6.704], [2.01, 4.982, 11.392], [7.286, 3.458, 15.822], [10.127, 7.461, 5.564], [1.518, 4.013, 12.705], [0.096, 8.623, 7.98], [5.405, 4.219, 6.343], [5.882, 5.391, 10.047], [1.073, 3.748, 7.533], [0.381, 2.865, 8.687], [3.674, 9.359, 5.498], [8.701, 4.021, 10.482], [3.021, 3.514, 5.67], [7.812, 8.863, 10.619], [0.8, 4.905, 5.209], [3.538, 5.166, 12.05], [6.965, 5.631, 14.373], [9.51, 0.645, 15.685], [0.868, 6.426, 5.777], [4.763, 4.788, 11.064], [1.425, 3.586, 5.957], [3.498, 0.993, 8.299], [4.831, 1.484, 5.602], [4.603, 10.494, 7.669], [6.177, 1.238, 10.831], [6.742, 6.724, 6.586], [9.913, 8.779, 6.518], [4.023, 2.496, 7.901], [3.62, 0.768, 9.913], [3.178, 3.815, 13.028], [9.659, 8.625, 12.555], [7.192, 4.46, 10.048], [6.857, 8.356, 6.829], [1.328, 2.327, 9.837], [1.165, 7.84, 14.076], [9.702, 3.878, 9.229], [6.189, 6.915, 10.503], [1.055, 6.288, 7.395], [9.864, 5.616, 17.28], [6.305, 4.761, 15.573], [1.317, 7.613, 8.285], [8.135, 9.166, 12.213], [0.813, 2.128, 5.554], [8.331, 0.313, 12.218], [2.126, 0.716, 7.447], [4.36, 0.365, 12.5], [4.964, 8.403, 15.291], [6.137, 9.443, 5.833], [8.603, 2.415, 10.929], [1.342, 7.434, 9.858], [4.801, 0.34, 10.97], [3.688, 6.485, 12.921], [6.244, 5.792, 16.839], [5.452, 5.758, 6.956], [7.441, 1.649, 11.791], [3.242, 7.932, 6.165], [4.287, 6.706, 6.349], [5.208, 9.275, 10.64], [4.372, 2.923, 6.358], [5.309, 5.519, 8.563], [0.361, 9.147, 13.679], [7.918, 0.508, 15.823], [4.226, 9.56, 20.192], [9.699, 7.829, 19.74], [2.499, 3.276, 21.786], [4.25, 4.69, 22.272], [3.743, 3.233, 16.65], [9.472, 3.633, 19.596], [4.249, 9.938, 22.285], [6.004, 5.802, 21.992], [6.044, 9.408, 19.48], [9.498, 3.273, 21.79], [0.749, 4.688, 22.272], [2.444, 8.842, 19.356], [5.494, 3.212, 17.843], [2.499, 0.55, 21.989], [9.485, 0.342, 19.103], [4.248, 8.564, 23.757], [0.872, 2.583, 16.672], [7.745, 3.315, 23.745], [6.014, 2.97, 19.768], [0.166, 1.957, 19.617], [9.5, 2.022, 23.374], [2.499, 8.524, 21.802], [4.246, 3.318, 23.743], [0.75, 9.936, 22.285], [9.291, 8.978, 18.253], [6.248, 7.678, 18.676], [4.414, 1.873, 20.088], [2.077, 5.593, 18.911], [10.025, 9.823, 14.913], [7.751, 4.688, 22.275], [0.749, 6.122, 23.803], [5.909, 0.07, 17.888], [4.25, 0.879, 23.802], [5.996, 3.278, 21.788], [5.997, 8.526, 21.802], [0.698, 4.612, 20.144], [7.663, 4.326, 20.168], [0.75, 0.878, 23.804], [0.752, 3.317, 23.743], [10.162, 0.809, 17.198], [2.5, 7.269, 23.381], [4.769, 4.622, 20.017], [7.755, 6.122, 23.805], [9.499, 0.545, 21.994], [6.002, 0.551, 21.991], [0.444, 9.714, 20.131], [9.95, 3.946, 17.582], [5.007, 1.642, 15.785], [2.439, 0.341, 18.829], [9.501, 5.8, 21.987], [9.498, 8.522, 21.8], [4.249, 6.123, 23.801], [5.121, 6.002, 18.59], [7.748, 9.936, 22.287], [6.0, 2.026, 23.372], [7.874, 9.949, 20.186], [2.46, 1.94, 19.857], [7.926, 1.998, 18.864], [0.951, 6.038, 17.294], [2.5, 2.027, 23.371], [3.543, 6.896, 19.472], [2.498, 5.802, 21.987], [1.23, 10.22, 12.889], [2.67, 8.464, 17.48], [6.668, 1.708, 16.846], [7.75, 0.877, 23.807], [9.501, 7.268, 23.381], [0.75, 8.564, 23.757], [6.001, 7.271, 23.383], [1.046, 7.252, 19.658], [7.745, 8.562, 23.759], [1.974, 3.976, 15.791], [0.435, 6.671, 11.644], [7.048, 8.643, 13.245], [10.052, 2.098, 15.127], [2.342, 3.327, 18.388], [3.81, 10.141, 16.594], [0.359, 0.894, 11.223], [9.211, 4.963, 11.674], [7.04, 7.822, 15.633], [9.2, 6.109, 18.697], [9.188, 5.944, 15.889], [3.597, 5.349, 17.417], [2.429, 6.342, 15.3], [4.874, 2.331, 13.621], [2.516, 1.57, 16.384], [4.796, 4.249, 15.196], [4.732, 8.54, 13.056], [8.953, 4.236, 14.031], [0.646, 2.71, 12.546]]}, "structure_after_r2SCAN": {"cell_angstrom": [10.5, 10.5, 29.0], "elements": "O Si O O O O Si O O O Si O O O Si O O Si O Si O Si O O O Si O Si Si O Si Si O O O O Si O O O O O Si O O O O O Si Si Si Si O O O O O O O O Si O O Si Si Si O O Si O Si O O Hf O Hf Hf Hf Hf O Hf O Hf Hf O O Hf O Hf O Hf O Hf O O Hf O O O Hf O Hf O O O O O O O O O O Hf O O O O O O O O O O O Hf Hf Hf O Hf O O Hf O O O O Hf O Hf O Hf O O O Ca O O O Ca La O La O O O La Ca O O Ca La O", "tags": "010100001001101001000101011101000010001111011110110101011011111010010011112211221221121212112222111112212221122121222111122212211112121112222121111111111111111111", "positions_angstrom": [[2.121, 7.28, 5.193], [6.356, 8.32, 9.904], [10.264, 1.556, 7.928], [0.704, 4.974, 13.556], [2.691, 8.242, 7.682], [8.355, 8.876, 6.747], [4.831, 10.38, 6.077], [0.05, 10.174, 5.967], [6.982, 2.455, 12.9], [6.27, 8.581, 8.315], [0.687, 0.964, 6.704], [1.906, 4.843, 11.28], [7.062, 3.181, 15.686], [10.127, 7.461, 5.564], [1.403, 3.873, 12.599], [0.096, 8.623, 7.98], [5.405, 4.219, 6.343], [5.85, 5.31, 10.041], [1.073, 3.748, 7.533], [0.381, 2.865, 8.687], [3.674, 9.359, 5.498], [8.639, 3.909, 10.42], [3.021, 3.514, 5.67], [7.764, 8.799, 10.562], [0.8, 4.905, 5.209], [3.43, 5.003, 11.95], [6.782, 5.39, 14.259], [9.275, 0.347, 15.522], [0.868, 6.426, 5.777], [4.7, 4.677, 11.0], [1.425, 3.586, 5.957], [3.498, 0.993, 8.299], [4.831, 1.484, 5.602], [4.603, 10.494, 7.669], [6.13, 1.079, 10.759], [6.742, 6.724, 6.586], [9.913, 8.779, 6.518], [4.023, 2.496, 7.901], [3.578, 0.709, 9.902], [3.058, 3.625, 12.88], [9.645, 8.519, 12.382], [7.132, 4.347, 9.993], [6.857, 8.356, 6.829], [1.309, 2.312, 9.842], [1.117, 7.7, 13.912], [9.673, 3.857, 9.191], [6.179, 6.825, 10.518], [1.055, 6.288, 7.395], [9.652, 5.249, 17.133], [6.109, 4.504, 15.431], [1.317, 7.613, 8.285], [8.1, 9.054, 12.15], [0.813, 2.128, 5.554], [8.279, 0.203, 12.184], [2.126, 0.716, 7.447], [4.309, 0.19, 12.453], [4.862, 8.157, 15.174], [6.137, 9.443, 5.833], [8.541, 2.285, 10.802], [1.339, 7.421, 9.857], [4.749, 0.198, 10.927], [3.571, 6.298, 12.857], [6.032, 5.492, 16.726], [5.452, 5.758, 6.956], [7.4, 1.517, 11.691], [3.242, 7.932, 6.165], [4.287, 6.706, 6.349], [5.122, 9.131, 10.591], [4.372, 2.923, 6.358], [5.309, 5.519, 8.563], [0.287, 9.003, 13.562], [7.684, 0.187, 15.655], [3.916, 9.182, 19.992], [9.418, 7.472, 19.537], [2.18, 2.871, 21.589], [3.93, 4.286, 22.075], [3.514, 2.92, 16.45], [9.157, 3.258, 19.391], [3.93, 9.533, 22.088], [5.684, 5.398, 21.794], [5.74, 9.101, 19.282], [9.178, 2.868, 21.593], [0.43, 4.283, 22.075], [2.167, 8.453, 19.114], [5.235, 2.899, 17.677], [2.179, 0.146, 21.792], [9.195, -0.024, 18.896], [3.928, 8.159, 23.56], [0.674, 2.245, 16.496], [7.426, 2.91, 23.547], [5.689, 2.573, 19.581], [-0.136, 1.581, 19.457], [9.18, 1.617, 23.176], [2.179, 8.12, 21.605], [3.926, 2.914, 23.545], [0.431, 9.531, 22.088], [8.971, 8.601, 18.032], [5.954, 7.365, 18.517], [4.104, 1.464, 19.899], [1.848, 5.191, 18.795], [9.837, 9.528, 14.783], [7.432, 4.283, 22.078], [0.429, 5.718, 23.605], [5.646, -0.216, 17.708], [3.93, 0.474, 23.605], [5.677, 2.873, 21.591], [5.677, 8.121, 21.605], [0.399, 4.22, 19.961], [7.333, 3.947, 19.971], [0.43, 0.473, 23.606], [0.432, 2.912, 23.545], [9.922, 0.476, 17.032], [2.18, 6.864, 23.184], [4.407, 4.223, 19.851], [7.435, 5.717, 23.608], [9.18, 0.14, 21.797], [5.682, 0.146, 21.794], [0.115, 9.31, 19.928], [9.688, 3.58, 17.386], [4.802, 1.373, 15.589], [2.09, -0.038, 18.665], [9.181, 5.396, 21.79], [9.178, 8.117, 21.603], [3.93, 5.719, 23.604], [4.885, 5.64, 18.455], [7.428, 9.531, 22.09], [5.68, 1.621, 23.175], [7.577, 9.587, 19.991], [2.142, 1.564, 19.676], [7.666, 1.642, 18.656], [0.742, 5.631, 17.167], [2.181, 1.622, 23.174], [3.293, 6.548, 19.304], [2.178, 5.398, 21.789], [1.138, 10.167, 12.894], [2.468, 8.09, 17.236], [6.449, 1.425, 16.659], [7.43, 0.472, 23.61], [9.181, 6.864, 23.184], [0.43, 8.159, 23.56], [5.682, 6.866, 23.186], [0.773, 6.884, 19.432], [7.425, 8.158, 23.561], [1.756, 3.636, 15.604], [0.379, 6.547, 11.6], [7.047, 8.475, 13.186], [9.814, 1.79, 14.963], [2.07, 2.96, 18.212], [3.626, 9.828, 16.358], [0.34, 0.772, 11.14], [9.123, 4.833, 11.634], [6.923, 7.563, 15.586], [8.944, 5.727, 18.533], [9.0, 5.669, 15.754], [3.366, 4.995, 17.286], [2.274, 6.136, 15.219], [4.795, 2.179, 13.465], [2.316, 1.231, 16.241], [4.597, 4.003, 15.054], [4.699, 8.315, 12.951], [8.829, 4.018, 13.916], [0.47, 2.607, 12.482]]}, "run_times": ["melt and quench of 2 cells with the learned potential PET-MAD, 64 runs (162 atoms): 2,109 to 5,651 s each on 4 vCPUs (AMD EPYC, Intel Xeon).", "r²SCAN relaxation, 128 runs (162 atoms): 99 to 1,797 s each on 16 vCPUs (AMD EPYC, Intel Xeon).", "HSE06 single point, 4 runs (162 atoms): 420 to 709 s each on 16 vCPUs (AMD EPYC)."]}